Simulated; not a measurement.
{"formula": "Y3Pt2Ga4", "space_group": "C2/m", "property": "orbital make-up of the electronic states", "method": {"name": "r²SCAN, with Löwdin's projections of the states", "program": "our DFT code", "known_error": "In our tests on 61 crystals, our DFT code and VASP agreed within 0.05 eV on a centre and 1 point on a share nine times in ten, but another choice of orbitals often changes a share by 10 to 60% of itself, and typically moves a centre by 0.1 eV, or by 0.3 for an early metal's d and 0.7 for a metal's p."}, "notes": ["Our DFT code projects the states on free atoms' orbitals, made orthogonal by Löwdin's method, and our own script averages over energy, so counts and shares are approximate.", "A shell's centre is the mean energy of the middle 80% of its filled states, over all its element's atoms, and its marks are the means around their 10% and 90% points. Its count includes its share of the bonds, so a formally empty shell has one too.", "Energies are from the Fermi level, and states are counted down to −12 eV, or −17 for Y 4d, Ga 4s and Ga 4p. A shell may have gaps between its marks, so its centre is a mean and needn't be a level. Weight in a distant band can pull a mark far out, and the centre too.", "Densities of states are of both spins, and are converged to about 5%, except beside narrow peaks and in dips. Those at the Fermi level are averaged over about 0.1 eV, so beside a steep edge they take in its tail.", "The rest of the states lies in shells that aren't named, such as most elements' outer s, or in no orbital, as between the atoms. Most metals' empty p shells aren't projected on, so their neighbours' counts and shares take in part of that weight.", "The d shell of Y is wide enough to take in part of the neighbours' states, so its weight in the filled states and at the Fermi level can be too high.", "These states are calculated without spin–orbit coupling, which would split Pt 5d."], "values": {"filled_shells": {"Y 4d": {"electrons_per_atom": 2.0, "centre_eV": -2.71, "lower_mark_eV": -6.7, "upper_mark_eV": -0.4}, "Pt 5d": {"electrons_per_atom": 9.0, "centre_eV": -3.48, "lower_mark_eV": -4.5, "upper_mark_eV": -2.2}, "Ga 4s": {"electrons_per_atom": 1.1, "centre_eV": -6.72, "lower_mark_eV": -8.8, "upper_mark_eV": -2.3}, "Ga 4p": {"electrons_per_atom": 2.3, "centre_eV": -2.72, "lower_mark_eV": -6.5, "upper_mark_eV": -0.5}}, "states_at_the_fermi_level_per_eV_per_atom": 0.29, "mean_states_per_eV_per_atom_in_ranges_from_the_fermi_level": {"−1.5 to 0 eV": 0.54, "−0.3 to 0 eV": 0.38, "0 to 0.3 eV": 0.29, "0 to 1.5 eV": 0.39}, "shares_at_the_fermi_level_percent": {"Y 4d": 43, "Ga 4p": 35, "Pt 5d": 11, "Ga 4s": 3, "the rest": 8}, "states_at_the_fermi_level_per_eV_per_atom_of_its_element": {"Y 4d": 0.37, "Pt 5d": 0.14, "Ga 4s": 0.016, "Ga 4p": 0.23}}, "structure": {"cell": {"a": 10.618, "b": 4.355, "c": 8.442, "beta": 112.46}, "sites": [["Y", "2a", 0, 0, 0], ["Y", "4i", 0.32, 0, 0.3574], ["Pt", "4i", 0.3995, 0, 0.7307], ["Ga", "4i", 0.019, 0, 0.3574], ["Ga", "4i", 0.2562, 0, 0.9159]], "relaxed_in": "r²SCAN", "starting_structure": "a calculated one from the Alexandria database"}, "ground_state": {"method": "r²SCAN", "program": "our DFT code", "energy_above_hull_meV_per_atom": 20, "magnetic_order": "none"}, "notes_on_the_results": {"notes": ["Within 1.5 eV of the Fermi level the density of states, per eV and atom and averaged over about 0.1 eV, is highest (0.64) at −0.75 eV. It stays above half of that from −2.18 to −0.08 eV, which reaches beyond those 1.5 eV. Within 1.5 eV of the Fermi level it is lowest (0.27) at +0.05 eV."]}, "run_times": {"this_property": ["Our DFT code, r²SCAN single point with density of states (9 atoms, 9×9×9 k-mesh, 17×17×17 k-mesh for the density of states): 80 s on 16 vCPUs (AMD EPYC)."]}}